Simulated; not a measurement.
{"formula": "DyScSb", "space_group": "P4/nmm", "property": "surface energy and work function", "of": {"face": "(1 0 1)", "terminations": ["Dy, with Dy at 0.76 Å beneath it as cut", "Sc, with Sb at 0.89 Å beneath it as cut"]}, "method": {"name": "r²SCAN+rVV10 on a slab", "program": "our DFT code", "known_error": "In our r²SCAN tests on four faces of Fe and Ni, work functions were 0.25 to 1.0 eV too low, and Fe's mean surface energy matched measurement; other magnets' are untested."}, "notes": ["The slab was started in the crystal's magnetic order, and no other was tried at the face.", "The surface stress is rough: in our test on one face of a metal, it went from 0.8 to 1.9 N/m with the mesh and the thickness.", "The slab's two sides differ, so its energy and stress are their means, and any pair of numbers is in the order of the terminations.", "The slab is bare and stoichiometric. A learned potential (PET-OMat) chose its cut and starting positions, from which r²SCAN+rVV10 relaxed it, with its middle held. A reconstruction may have been missed, and no other thickness was tried.", "The values leave out spin–orbit coupling.", "The remaining notes are on the crystal's structure and ground state.", "Dy is calculated as trivalent, with its 4f electrons held in the core, so their moment and levels are left out. Its PAW file is pslibrary's, regenerated with an added f projector that was set by agreement with VASP.", "The ground state's values with spin–orbit coupling are our DFT code's without it, plus the changes that VASP finds in r²SCAN, since our DFT code can't add it with our PAW files that hold 4f electrons in the core."], "caution": "The crystal's structure or ground state is in some doubt; see the notes after the results.", "values": {"mean_surface_energy_J_per_m2": 1.49, "work_function_eV": [3.29, 3.11], "mean_tensile_surface_stress_averaged_over_directions_N_per_m": 0.8, "outer_atoms_move_out_from_slab_middle_A": [{"Dy": -0.12}, {"Sc": -0.13}]}, "structure": {"origin_choice": 2, "cell": {"a": 4.31, "c": 8.141}, "sites": [["Dy", "2c", 0.25, 0.25, 0.3498], ["Sc", "2a", 0.75, 0.25, 0], ["Sb", "2c", 0.25, 0.25, 0.7342]], "relaxed_in": "r²SCAN+rVV10", "starting_structure": "a calculated one from the Materials Project", "slab": {"atoms": 18, "thickness_A": 11.4, "surface_cell": {"a": 4.31, "b": 9.21, "gamma": 90.0}}}, "ground_state": {"method": "r²SCAN+rVV10", "program": "our DFT code", "energy_above_hull_meV_per_atom": 0, "magnetic_order_without_4f_moments": "ferromagnetic", "kind_of_order_is_decided_in_this_method": false}, "notes_on_the_results": {"notes": ["The cut breaks 12.6 Dy–Sb (3.12 to 3.13 Å), 10.1 Dy–Sc (3.57 Å), 5.0 Dy–Dy (3.91 Å), 5.0 Sc–Sb (3.05 Å) and 5.0 Sc–Sc (3.05 Å) bonds per nm², for the two new faces together.", "Another cut of this face gives 1.48 J/m².", "The remaining notes are on the crystal's structure and ground state.", "Learned potentials relaxed some other structures of this formula and put them higher, and DFT didn't calculate them, so one may still be lower.", "The magnetic order is undecided, since the lowest states are too close to rank with confidence. DFT often gives a metal weak moments, outside its 4f shells, that the real one lacks, so this one's may not be real. In the real crystal, ordered 4f spins can induce such weak moments, and set their order."]}, "run_times": {"this_property": ["The learned potential PET-OMat, first guess at the structure, which DFT may not use (6 atoms): 11 s on 4 vCPUs (Intel Xeon).", "The learned potential PET-OMat, screening and relaxations of candidate slabs, 3 runs (at most 96 atoms): from 23 s (1 face) to 75 s (12 faces) on 16 vCPUs, summing to 2.1 min.", "Our DFT code, r²SCAN+rVV10 relaxation in a fixed cell (12 atoms, 81 k-points, spin-polarised, cell with vacuum, 4 steps): 59 s on 4 vCPUs (Intel Xeon 6975P-C).", "Our DFT code, r²SCAN+rVV10 relaxation in a fixed cell, 3 runs (18 atoms, spin-polarised, cell with vacuum): from 90 s (45 k-points, 5 steps) to 3.8 min (36 k-points, 7 steps) on 16 vCPUs (AMD EPYC), summing to 6.9 min.", "Our DFT code, r²SCAN+rVV10 single point, 4 runs (spin-polarised): from 55 s (6 atoms, 1,352 k-points) to 2.3 min (12 atoms, 169 k-points, cell with vacuum) on 4 vCPUs (Intel Xeon), summing to 7.4 min.", "Our DFT code, r²SCAN+rVV10 single point, 3 runs (18 atoms, spin-polarised, cell with vacuum): from 2.0 min (91 k-points) to 7.0 min (78 k-points) on 16 vCPUs (AMD EPYC), summing to 11 min.", "Together these used 6.0 vCPU-hours.", "These runs were for 4 cuts of its faces together."]}}